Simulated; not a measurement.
{"formula": "SrAgCrF6", "space_group": "P2_1/c", "property": "Bader charges", "method": {"name": "r²SCAN+U (U = 1 eV on Cr), with Bader's analysis of the density", "program": "our DFT code", "known_error": "In our tests on over 100 crystals, our DFT code's and VASP's mean charges of an element differed by 0.01 e in the median, and by about 0.3 e at most, in perchlorates, where our DFT code's match a calculation with all the electrons."}, "notes": ["A Bader charge is not an oxidation state: in a salt it's usually smaller, and in an alloy it also counts how the atoms share the space.", "Our own script averages the atoms' charges, and gives any maximum of the density on a bond between two like atoms of a non-metal or metalloid to those atoms.", "The remaining notes are on the crystal's structure and ground state.", "In our tests on five chlorides and bromides, the gap in r²SCAN with a U was up to 1.5 eV too narrow. We have tested no fluoride, whose gap may be several eV too narrow.", "r²SCAN+U can choose the wrong magnetic order, or give one to a crystal that really has none."], "caution": "The crystal's structure or ground state is in some doubt; see the notes after the results.", "values": {"mean_charges_e": {"Ag": 0.8, "Sr": 1.76, "Cr": 2.05, "F": -0.77}, "mean_basin_volumes_Å3": {"Ag": 18.1, "Sr": 17.1, "Cr": 7.4, "F": 14.0}}, "structure": {"cell": {"a": 5.581, "b": 9.489, "c": 9.552, "beta": 93.13}, "sites": [["Ag", "4e", 0.2242, 0.0467, 0.3847], ["Sr", "4e", 0.2556, 0.6733, 0.51], ["Cr", "4e", 0.2738, 0.0807, 0.7407], ["F", "4e", 0.0369, 0.185, 0.6337], ["F", "4e", 0.03, 0.0134, 0.8585], ["F", "4e", 0.2211, 0.583, 0.1217], ["F", "4e", 0.3382, 0.2255, 0.8739], ["F", "4e", 0.4769, 0.6513, 0.8685], ["F", "4e", 0.4941, 0.0248, 0.1464]], "relaxed_in": "r²SCAN+U (U = 1 eV on Cr)", "starting_structure": "a guess, made by putting other elements into another crystal's structure, and relaxing or resizing it with learned potentials"}, "ground_state": {"method": "r²SCAN+U", "program": "our DFT code", "energy_above_hull_meV_per_atom": 0, "magnetic_order": "ferromagnetic", "kind_of_order_is_decided_in_this_method": false}, "notes_on_the_results": {"notes": ["The remaining notes are on the crystal's structure and ground state.", "The magnetic order is undecided, since the lowest states are too close to rank with confidence.", "The gap depends on the order: in r²SCAN+U and on the same k-points, another state, with opposed spins and no net moment, has a gap that is 0.13 eV wider."]}, "run_times": {"this_property": ["Our DFT code, r²SCAN+U single point with Bader charges (36 atoms, 84 k-points, spin-polarised): 2.1 min on 16 vCPUs (Intel Xeon)."]}}